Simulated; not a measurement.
{"material": "amorphous Si₉₀Zn₁₀ oxide", "family": "silicate glasses and oxynitrides", "design": {"base": "Si", "second": "Zn", "second_percent": 10, "third": null, "third_percent": 0, "fourth": null, "fourth_percent": 0, "nitrogen": 0}, "nominal_atomic_percent": {"O": 65.52, "Si": 31.03, "Zn": 3.45}, "method": "One cell of this glass, which learned potentials quenched from the melt and DFT then relaxed. One cell's values scatter about the glass's. Springs kept the hot anions from pairing. So fast a quench leaves more disorder than a real glass has, and the composition may really crystallise or unmix. VASP then calculated the cells in r²SCAN+rVV10 at one k-point, without spin. A cell counts as relaxed if no force is over 0.15 eV/Å. A learned potential proposes how the ions follow a strain or a field, and directions in which it slides are pinned. That can leave one cell's modulus a fifth too high. The moduli are Voigt's averages, an upper bound. Neighbours are counted within 1.32 times the cation's usual distance to its three nearest anions, and their means are over the cations. The mean bond length averages each kind of bond's median. The formation energy is from the elements' crystals and molecules, whose runs had their own cutoff and k-meshes, with no correction. The electrons' responses are plain r²SCAN's. The spectrum is of independent electrons on a finer mesh, with the empty bands raised by HSE06's shift. Tauc's line is fitted where α is 30,000 to 200,000 per cm, and no gap is given where it ends well below the cells' lowest transitions. The index is at 633 nm, from ε∞ in a finite field, with that spectrum's dispersion.", "check_against_measurements": {"summary": "Against measurements on dense films and bulk glasses of oxides and oxynitrides, this method's mean error, and its root-mean-square error in a change, were: density 1% low and 5% (45 cases); Young's modulus 18% low and 21% (29 cases); index 1% high and 3% (34 cases); dielectric constant κ 3% low and 37% (76 cases); Tauc gap 13% low and 23% (31 cases, and 1 with no value). Over amorphous materials of all sorts, they were 1% high and 2% for 50 bond lengths, and 1% high and 13% for 53 coordination numbers. No formation energy or thermal conductivity was compared.", "properties": {"density": {"bar": "met", "least_change_taken_as_resolved": "12%"}, "Young's modulus": {"bar": "missed, with an error in a change of 21% (23% among films), against a bar of 11% and 64% for predicting no change", "least_change_taken_as_resolved": "26%"}, "refractive index": {"bar": "missed, with an error in a change of 4.1% among films, against a bar of 3.5% and 19% for predicting no change", "least_change_taken_as_resolved": "7%"}, "dielectric constant κ": {"bar": "missed, with an error in a change of 37% (45% among films), against a bar of 15% and 90% for predicting no change", "least_change_taken_as_resolved": "57%"}, "Tauc gap": {"bar": "missed, with an error in a change of 23%, against a bar of 9% and 39% for predicting no change", "least_change_taken_as_resolved": "26%"}, "mean bond length": {"bar": "missed, with an error in a change of 2.7% among films, against a bar of 2% and 22% for predicting no change", "least_change_taken_as_resolved": "4%"}, "mean coordination number": {"bar": "missed, with an error in a change of 13% (15% among films), against a bar of 10% and 69% for predicting no change", "least_change_taken_as_resolved": "17%"}}}, "atoms_in_the_cell": {"O": 66, "Si": 31, "Zn": 4}, "density_g_per_cm3": 2.509, "youngs_modulus_gpa": 57.345, "mean_coordination": 3.971, "mean_bond_length_angstrom": 1.659, "formation_energy_ev_per_atom": -2.805, "static_dielectric_constant": 4.66, "refractive_index": 1.507, "tauc_gap_ev": 5.904, "bulk_modulus_gpa": 39.401, "shear_modulus_gpa": 22.803, "electronic_dielectric_constant": 2.244, "hse06_gap_between_levels_at_gamma_ev": 5.672, "failures": [], "structure_from_the_learned_potential": {"cubic_cell_side_angstrom": 11.37, "positions_angstrom": {"O": [[6.981, 5.752, 8.271], [6.264, 3.788, 1.156], [0.35, 1.708, 9.064], [2.869, 5.613, 7.174], [6.805, 6.764, 10.612], [0.83, 9.472, 3.778], [7.464, 11.136, 7.263], [9.987, 3.684, 8.035], [7.916, 10.079, 3.398], [1.886, 5.119, 11.141], [3.114, 3.964, 1.837], [1.755, 7.251, 5.536], [7.347, 8.61, 1.246], [3.082, 8.939, 2.69], [8.152, 3.846, 10.645], [8.48, 8.929, 8.177], [0.975, 0.57, 2.805], [2.387, 2.588, 3.975], [10.116, 5.788, 2.159], [0.84, 7.315, 2.416], [2.937, 1.24, 9.089], [10.803, 8.143, 7.539], [8.983, 1.393, 11.134], [3.99, 6.266, 4.852], [8.788, 6.677, 6.749], [0.368, 5.235, 6.446], [1.183, 6.682, 8.731], [9.111, 8.961, 5.558], [1.378, 0.339, 5.129], [7.955, 4.247, 6.34], [5.458, 4.658, 3.53], [2.744, 9.042, 10.554], [5.687, 4.352, 10.025], [5.314, 10.271, 5.987], [6.476, 1.817, 10.756], [10.805, 6.624, 4.514], [5.927, 9.231, 8.284], [0.795, 3.667, 1.889], [4.694, 10.872, 10.037], [7.213, 11.233, 1.065], [6.453, 1.276, 5.352], [1.592, 5.026, 4.066], [3.769, 10.721, 0.972], [5.083, 4.134, 6.087], [10.028, 3.878, 4.146], [1.228, 11.201, 10.551], [3.536, 0.17, 3.474], [9.422, 3.287, 1.573], [10.65, 3.496, 10.548], [4.504, 6.584, 9.301], [3.498, 10.273, 7.872], [4.048, 8.004, 6.778], [5.193, 0.885, 7.742], [7.568, 10.816, 9.868], [10.023, 6.575, 9.575], [0.983, 9.492, 1.095], [5.523, 9.944, 2.71], [5.065, 8.532, 0.111], [7.879, 4.917, 2.886], [6.451, 6.292, 5.559], [1.906, 2.407, 11.168], [0.198, 8.753, 10.028], [1.167, 4.068, 8.628], [9.797, 8.409, 3.004], [10.163, 10.902, 4.216], [5.958, 6.408, 1.64]], "Si": [[7.466, 5.75, 6.68], [6.395, 4.966, 2.27], [0.372, 10.996, 4.025], [5.912, 5.908, 9.526], [6.107, 0.254, 6.49], [9.378, 2.955, 0.019], [11.193, 3.227, 9.015], [1.482, 8.798, 2.467], [7.01, 9.979, 2.082], [9.266, 9.542, 4.06], [6.562, 3.419, 10.994], [3.207, 6.831, 6.119], [11.151, 7.539, 9.029], [0.809, 6.026, 5.052], [9.431, 4.416, 2.767], [10.685, 7.055, 2.948], [4.116, 9.774, 11.072], [6.304, 7.576, 0.566], [1.92, 3.807, 0.656], [7.352, 10.042, 8.447], [1.245, 9.628, 10.883], [4.073, 0.191, 8.689], [5.245, 5.279, 5.008], [3.977, 10.302, 2.522], [9.292, 8.213, 6.971], [2.199, 1.01, 3.843], [1.382, 5.385, 7.75], [7.547, 0.587, 11.026], [1.615, 1.299, 10.017], [1.971, 3.845, 3.033], [4.69, 9.387, 7.205]], "Zn": [[6.53, 2.994, 5.887], [8.98, 5.104, 9.166], [9.879, 4.044, 6.017], [2.963, 6.149, 10.143]]}}, "structure_relaxed_by_dft": {"cubic_cell_side_angstrom": 11.313, "positions_angstrom": {"O": [[6.945, 5.713, 8.229], [6.194, 3.731, 1.148], [0.362, 1.683, 9.051], [2.845, 5.56, 7.116], [6.79, 6.677, 10.572], [0.848, 9.432, 3.791], [7.453, 11.029, 7.159], [9.91, 3.644, 8.03], [7.896, 10.083, 3.371], [1.885, 5.221, 11.063], [3.118, 4.079, 1.819], [1.712, 7.234, 5.514], [7.346, 8.53, 1.261], [3.078, 8.861, 2.687], [8.1, 3.82, 10.614], [8.432, 8.821, 8.135], [0.982, 0.574, 2.794], [2.434, 2.6, 3.899], [10.023, 5.755, 2.145], [0.834, 7.254, 2.425], [2.97, 1.293, 9.021], [10.767, 8.1, 7.473], [8.933, 1.364, 11.075], [3.955, 6.245, 4.8], [8.767, 6.584, 6.707], [0.327, 5.232, 6.461], [1.213, 6.691, 8.696], [9.032, 8.882, 5.515], [1.403, 0.383, 5.12], [7.882, 4.167, 6.312], [5.4, 4.571, 3.535], [2.737, 8.916, 10.521], [5.631, 4.311, 9.95], [5.28, 10.18, 5.909], [6.424, 1.786, 10.66], [10.702, 6.601, 4.502], [5.886, 9.178, 8.224], [0.804, 3.697, 1.858], [4.659, 10.803, 9.964], [7.139, 11.15, 1.029], [6.422, 1.234, 5.238], [1.552, 4.998, 4.086], [3.758, 10.642, 0.966], [5.029, 4.124, 6.1], [9.982, 3.869, 4.16], [1.349, 11.168, 10.533], [3.544, 0.159, 3.461], [9.365, 3.233, 1.602], [10.603, 3.474, 10.537], [4.475, 6.592, 9.244], [3.461, 10.242, 7.799], [4.007, 7.943, 6.758], [5.205, 0.861, 7.656], [7.537, 10.748, 9.781], [9.996, 6.544, 9.524], [0.975, 9.437, 1.105], [5.508, 9.84, 2.705], [5.077, 8.477, 0.107], [7.809, 4.856, 2.893], [6.421, 6.245, 5.513], [1.952, 2.486, 11.096], [0.191, 8.763, 9.963], [1.145, 4.054, 8.621], [9.765, 8.404, 2.967], [10.132, 10.861, 4.26], [5.907, 6.351, 1.655]], "Si": [[7.422, 5.681, 6.639], [6.328, 4.898, 2.272], [0.393, 10.958, 4.036], [5.856, 5.872, 9.47], [6.097, 0.214, 6.389], [9.324, 2.923, 0.045], [11.127, 3.198, 9.001], [1.476, 8.738, 2.477], [6.987, 9.911, 2.067], [9.225, 9.514, 4.046], [6.502, 3.386, 10.926], [3.166, 6.79, 6.075], [11.105, 7.531, 8.978], [0.757, 6.002, 5.056], [9.363, 4.376, 2.779], [10.606, 7.019, 2.93], [4.114, 9.7, 11.007], [6.295, 7.502, 0.577], [1.932, 3.904, 0.626], [7.326, 9.962, 8.371], [1.256, 9.594, 10.841], [4.068, 0.208, 8.613], [5.196, 5.243, 4.988], [3.971, 10.224, 2.519], [9.249, 8.127, 6.917], [2.219, 1.025, 3.814], [1.378, 5.357, 7.738], [7.497, 0.566, 10.944], [1.666, 1.341, 9.979], [1.979, 3.879, 3.005], [4.649, 9.331, 7.149]], "Zn": [[6.436, 2.943, 5.828], [8.906, 5.096, 9.146], [9.81, 3.982, 6.033], [2.862, 6.436, 10.109]]}}, "run_times": ["melt and quench on the learned potential PET-MAD-S 1.6 (with VASP's single points, to correct its pressure), 6 runs (99 to 101 atoms): 4,274 to 6,325 s each on 4 vCPUs (AMD EPYC, Intel Xeon).", "r²SCAN+rVV10 relaxation in VASP, 6 runs (99 to 101 atoms): 655 to 2,106 s each on 16 vCPUs (AMD EPYC, Intel Xeon).", "r²SCAN response to a field in VASP, 4 runs (99 to 101 atoms): 728 to 2,716 s each on 16 vCPUs (AMD EPYC, Intel Xeon).", "r²SCAN response to a field in VASP (again, by damped steps, as the Born charges had missed their sum rule), 2 runs (99 to 101 atoms): 2,381 to 3,286 s each on 16 vCPUs (AMD EPYC).", "r²SCAN+rVV10 force constants in VASP, 4 runs (99 to 101 atoms): 1,135 to 1,868 s each on 16 vCPUs (AMD EPYC).", "r²SCAN+rVV10 elastic constants in VASP, 6 runs (99 to 101 atoms): 1,935 to 3,060 s each on 16 vCPUs (AMD EPYC).", "HSE06 levels in VASP, 4 runs (99 to 101 atoms): 161 to 224 s each on 16 vCPUs (AMD EPYC, Intel Xeon).", "r²SCAN optical spectrum in VASP, 4 runs (99 to 101 atoms): 376 to 1,190 s each on 16 vCPUs (AMD EPYC, Intel Xeon)."]}